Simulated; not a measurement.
{"formula": "Lu2Si2O7", "space_group": "C2/m", "property": "core-level shift in X-ray photoemission", "of": {"line": "Si 2p", "reference": "silicon, in space group 227"}, "method": {"name": "r²SCAN without spin–orbit coupling, with a core electron taken out of one atom in a supercell of 55 atoms, and the valence electrons relaxed (ΔSCF). Our own script subtracts the reference crystal's result", "program": "VASP 6.6.1, with our DFT code and pydefect 0.10.1 for a charged supercell's images", "known_error": "In our tests on 16 lines of oxides with a gap, 11 shifts were 0.4 to 1.5 eV above the measured ones, by 1.1 on average, and the others, which were Ti's and those of the narrow-gap Bi₂O₂Se, were up to 0.8 below them."}, "notes": ["The hole leaves the supercell charged. The screening part includes a correction of +0.75 eV for its periodic images, with the electrons' permittivity of 3.0 to 3.2 that our DFT code gives in r²SCAN.", "Where Si is bonded to oxygen or fluorine, as here, its line is less sure than usual. In our tests on oxides, a second code's shifts differed from VASP's by 0.3 to 0.5 eV.", "Counted from the valence band's top, as the known error's measurements of such crystals are too, a shift tells as much of that top as of the atom's charge. Counted from the Fermi level, as most spectra are, the line would lie higher by up to that top's real distance from the conduction band. The top is r²SCAN's, whose error differs between kinds of state, so a small shift between two crystals with unlike tops may be the functional's.", "The f states of Lu are treated as ordinary bands, without spin–orbit coupling or a correction for their correlation. If they lie at the valence band's top, the energy, which is counted from there, is less sure than usual.", "The reference is counted from its valence band's top, so the shift is higher than it would be from its Fermi level, by up to its gap. The reference's hole is corrected for its periodic images, and that is subtracted with it.", "A positive shift is a higher binding energy than the reference's. The initial-state part is from the level's depth in the ground state, and the screening part is positive where the hole is screened less well than in the reference. Satellites, vibrations and surfaces are left out.", "The level's depth is from the crystal's own cell, and the screening part from two runs of the supercell with the same settings, with the hole and without. There the hole's atom is a species of its own, and the others may have softer PAW files.", "The reference was calculated at its measured structure.", "The remaining notes are on the crystal's structure and ground state.", "The gap in r²SCAN is typically 20 to 30% too narrow, by our tests."], "structure": {"cell": {"a": 6.758, "b": 8.831, "c": 4.727, "beta": 102.09}, "sites": [["Lu", "4g", 0, 0.3076, 0], ["Si", "4i", 0.22, 0, 0.4113], ["O", "2c", 0, 0, 0.5], ["O", "4i", 0.3846, 0, 0.7153], ["O", "8j", 0.2362, 0.1515, 0.2197]], "relaxed_in": "r²SCAN", "starting_structure": "a measured one from the Crystallography Open Database"}, "values": {"binding_energy_from_the_valence_band_top_eV": 99.45, "binding_energy_shift_eV": 0.66, "initial_state_part_eV": -1.58, "screening_part_eV": 2.25, "counted_from": "the valence band's top", "reference_counted_from": "the valence band's top"}, "ground_state": {"method": "r²SCAN", "program": "our DFT code", "energy_above_hull_meV_per_atom": 0, "magnetic_order": "none"}, "run_times": {"this_property": ["Our DFT code, r²SCAN DFPT permittivity and Born charges with their ground state (11 atoms, 75 k-points, 75-point k-mesh for the density and further k-points of its own for the field's response): 10 s on 16 vCPUs (AMD EPYC).", "Our DFT code, r²SCAN DFPT permittivity and Born charges with their ground state (2 atoms, 9×9×9 k-mesh, 9×9×9 k-mesh for the density and further k-points of its own for the field's response): 3 s on 4 vCPUs (AMD EPYC).", "pydefect, image-charge correction, 2 runs: 2 s each on 4 vCPUs.", "Its runs, timed or not, include those on its reference."]}}